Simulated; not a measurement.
{"material": "amorphous SiO₂/largely crystalline HfO₂ with an oxide layer of 50% Bi and 50% Ge", "family": "dipole layers between amorphous silica and largely crystalline hafnia", "design": {"dopant": "Ge", "codopant": "Bi", "share": 50}, "added_cations_1e14_per_cm2": {"Bi": 3.63, "Ge": 3.63}, "method": "Learned potentials made this structure. NEP89 quenched the two films, and PET-MAD relaxed them, and then, with every mass set to 25 u, melted the middle of the stack at 5000 K, held it at 3200 K for 4.5 ps, cooled it to 1400 K in 9 ps and then to 100 K, and relaxed it. r²SCAN at 500 eV (PAW, Γ point, dipole correction) then relaxed it for up to 12 steps, towards 0.12 eV/Å. Atoms tagged 0 stayed where the potentials put them, and those tagged 2 moved as one body. The undoped stacks' and crystalline oxides' values were calculated beforehand in the DFT code, with the same PAW files. A threshold shift is the vacuum step of a blank, which is the same stack with a layer of HfO₂, less this stack's.", "check_against_measurements": "This method missed its check: for six elements, differences between mean shifts were 0.32 V off, where 0.25 was allowed and predicting no change gives 0.44. That supports a large change's direction, and not its size. The other quantities are unchecked. No measured shift was compared for Bi. No measured shift was compared for Ge.", "limits": "There is no silicon channel, gate metal or fixed charge, and the layer was put at the interface by hand. The potentials have no explicit long-range electrostatics. PET-MAD's energies favour large dipoles more than r²SCAN's do, so it probably exaggerates differences between layers. The slab's free faces can set its gap. The melt's height is fixed by an assumed volume for each oxide, which the added thickness mostly repeats.", "note": "This is one small glass. Its step scatters from glass to glass by 0.6 to 1.2 V, depending on the layer, so only the mean of many is a prediction. A state's shares are as the DFT code divides it among the atoms, and another division would give other shares.", "zero_of_the_shifts": "The blank only adds HfO₂ to HfO₂, which should shift nothing, yet its vacuum step lies 0.26 ± 0.05 V from that of the stack with no layer, for an unknown cause. So the zero of these shifts is unsure by about that much, and those from the blank were mostly more negative than the measured ones.", "threshold_shift_of_all_cells_V": {"mean": -0.493, "standard_error": 0.067, "cells": 128, "mean_from_the_stack_with_no_layer": -0.228}, "r2SCAN": {"vacuum_step_hafnia_less_silica_eV": -0.948, "slab_gap_eV": 3.164, "highest_filled_state_shares": {"O": 0.9, "Si": 0.04, "Hf": 0.0, "Bi": 0.05, "Ge": 0.0}, "lowest_empty_state_shares": {"O": 0.38, "Si": 0.01, "Hf": 0.04, "Bi": 0.56, "Ge": 0.02}, "threshold_shift_V": -0.197, "largest_force_left_eV_per_angstrom": 0.104, "dopants": {"Bi": {"effective_coordination_number": 3.9, "oxygen_bond_angstrom": 2.219, "share_of_its_oxygens_on_Si": 0.38, "share_of_its_oxygens_on_Hf": 0.56}, "Ge": {"effective_coordination_number": 3.98, "oxygen_bond_angstrom": 1.749, "share_of_its_oxygens_on_Si": 0.19, "share_of_its_oxygens_on_Hf": 0.69}}, "Si_O_Si_bridges": 43, "oxygens_on_one_Si": 11, "O_O_bonds": 0}, "structure_from_the_learned_potentials": {"cell_angstrom": [10.5, 10.5, 29.0], "elements": "O O O O O O O O O Si O O Si Si O Si Si Si O O O O O O O Si O O O O O Si O O O O O O O O O O Si Si Si O Si O O O Si O O O Si Si O O Si Si Si O Si O Si Si O O Si O Si Si O Hf O O Hf Hf Hf O O Hf Hf O O O O Hf O O O O Hf Hf Hf Hf Hf O O O O Hf Hf O O O Hf O Hf O O O Hf Hf O O Hf O O Hf O Hf O O O Hf Hf O O O O O O Hf O O O O O O O O O O O O O O O O Bi O O Bi Bi Ge Bi O Ge O O O Ge Ge O O", "tags": "0110111011010100010100100010011100100001110011011111110100010000010011112111221212211112112211111122211222221222112122222212122111112212221211111111111111111111111111", "positions_angstrom": [[2.528, 2.356, 7.633], [2.54, 8.793, 10.335], [7.131, 2.64, 10.06], [9.384, 2.866, 5.36], [2.853, 2.602, 11.969], [9.282, 10.23, 13.305], [8.8, 10.15, 10.621], [5.701, 1.542, 8.018], [4.688, 1.661, 10.367], [1.485, 7.733, 9.764], [9.777, 0.232, 5.63], [1.396, 6.363, 10.637], [1.121, 2.605, 8.407], [8.17, 10.345, 12.091], [4.651, 5.591, 5.09], [5.046, 5.304, 8.245], [5.757, 1.38, 6.405], [9.075, 9.005, 9.508], [10.267, 6.33, 7.446], [7.466, 1.279, 12.219], [6.161, 8.542, 7.748], [0.676, 4.146, 8.25], [4.006, 8.014, 12.33], [8.3, 8.687, 6.078], [2.06, 7.514, 8.231], [2.782, 2.344, 6.014], [3.729, 0.026, 11.817], [6.246, 7.569, 5.305], [6.214, 5.723, 7.213], [7.146, 9.191, 12.578], [10.449, 8.241, 9.884], [0.085, 5.495, 11.137], [2.756, 3.814, 5.326], [6.211, 10.37, 5.931], [7.813, 3.874, 12.563], [10.495, 1.789, 7.566], [9.468, 9.701, 8.084], [2.093, 6.323, 5.921], [4.251, 1.66, 5.792], [5.266, 8.985, 10.182], [1.205, 2.11, 9.931], [7.75, 8.013, 9.59], [6.706, 8.83, 6.251], [8.045, 3.649, 5.947], [3.932, 9.074, 11.102], [0.952, 6.442, 14.832], [3.29, 5.213, 5.909], [9.21, 7.806, 14.504], [0.402, 1.684, 12.426], [5.26, 6.569, 9.31], [4.244, 1.718, 11.993], [5.253, 3.972, 9.098], [5.47, 2.582, 16.378], [10.01, 6.138, 12.552], [1.117, 7.121, 6.96], [7.11, 2.781, 11.672], [1.428, 1.684, 5.366], [7.371, 4.934, 5.118], [9.78, 4.975, 8.212], [1.325, 2.608, 11.477], [6.162, 5.963, 5.607], [6.855, 2.518, 5.97], [9.676, 9.382, 6.514], [8.59, 4.231, 7.386], [10.389, 1.69, 5.934], [6.131, 7.981, 9.241], [3.717, 4.89, 7.439], [0.492, 8.458, 6.268], [9.946, 6.411, 14.168], [9.55, 5.322, 9.835], [5.661, 2.433, 9.357], [9.13, 4.668, 16.499], [3.611, 9.043, 23.91], [5.526, 6.525, 16.31], [2.572, 2.368, 16.009], [7.158, 0.224, 20.341], [1.862, 2.642, 23.479], [1.863, 7.891, 23.477], [0.882, 2.436, 17.015], [7.114, 6.602, 23.846], [5.521, 3.088, 19.619], [3.612, 5.227, 22.379], [5.363, 7.89, 23.478], [0.106, 5.492, 20.244], [5.85, 5.031, 14.893], [5.499, 2.957, 12.232], [7.108, 5.328, 20.177], [0.116, 10.478, 22.378], [8.387, 9.938, 17.962], [0.697, 4.08, 11.568], [0.11, 3.793, 23.903], [5.361, 9.358, 22.09], [1.908, 1.12, 19.768], [5.428, 1.15, 19.718], [5.393, 6.385, 19.591], [8.22, 1.26, 16.606], [7.056, 3.713, 18.591], [6.966, 7.999, 16.584], [0.113, 6.603, 23.846], [3.614, 1.353, 23.852], [1.863, 4.106, 22.088], [3.526, 9.37, 18.075], [7.495, 8.76, 14.489], [8.865, 9.361, 22.086], [1.865, 1.38, 21.898], [8.866, 6.632, 21.892], [8.862, 2.64, 23.472], [0.113, 9.045, 23.903], [8.818, 1.22, 19.712], [7.11, 3.791, 23.899], [5.359, 1.378, 21.892], [7.114, 1.351, 23.843], [8.941, 6.422, 19.651], [1.831, 6.491, 19.613], [5.362, 6.629, 21.894], [1.674, 10.481, 18.056], [5.361, 2.641, 23.473], [8.862, 4.11, 22.084], [8.868, 1.382, 21.89], [0.112, 5.226, 22.377], [1.865, 6.628, 21.894], [7.113, 10.475, 22.377], [0.108, 0.326, 20.254], [3.613, 3.794, 23.905], [5.534, 9.854, 18.444], [7.112, 5.227, 22.377], [3.613, 10.476, 22.383], [1.929, 5.911, 17.674], [10.324, 7.743, 18.947], [7.151, 7.715, 19.372], [1.487, 2.762, 18.864], [3.652, 0.12, 20.3], [1.865, 9.355, 22.086], [8.864, 7.893, 23.474], [8.651, 5.516, 17.82], [3.612, 6.602, 23.849], [0.113, 1.352, 23.849], [5.36, 4.108, 22.083], [3.619, 5.623, 20.154], [7.113, 9.043, 23.903], [4.629, 7.497, 17.921], [0.129, 4.16, 16.644], [7.112, 1.63, 18.259], [7.358, 0.016, 15.377], [9.028, 5.348, 15.032], [8.667, 3.149, 19.606], [4.429, 1.361, 13.68], [9.842, 1.326, 17.822], [3.813, 1.305, 18.329], [2.576, 8.268, 19.425], [0.139, 9.169, 17.388], [3.649, 6.411, 15.332], [2.183, 8.398, 16.591], [4.643, 6.234, 13.264], [3.488, 9.978, 14.143], [4.043, 1.675, 16.616], [6.419, 3.078, 14.405], [5.832, 7.554, 14.402], [2.099, 6.689, 16.146], [5.862, 5.312, 17.886], [9.966, 1.6, 15.321], [8.049, 3.408, 16.554], [0.073, 0.786, 13.867], [6.972, 8.929, 18.116], [1.424, 10.389, 14.445], [4.046, 10.435, 16.205]]}, "structure_after_r2SCAN": {"cell_angstrom": [10.5, 10.5, 29.0], "elements": "O O O O O O O O O Si O O Si Si O Si Si Si O O O O O O O Si O O O O O Si O O O O O O O O O O Si Si Si O Si O O O Si O O O Si Si O O Si Si Si O Si O Si Si O O Si O Si Si O Hf O O Hf Hf Hf O O Hf Hf O O O O Hf O O O O Hf Hf Hf Hf Hf O O O O Hf Hf O O O Hf O Hf O O O Hf Hf O O Hf O O Hf O Hf O O O Hf Hf O O O O O O Hf O O O O O O O O O O O O O O O O Bi O O Bi Bi Ge Bi O Ge O O O Ge Ge O O", "tags": "0110111011010100010100100010011100100001110011011111110100010000010011112111221212211112112211111122211222221222112122222212122111112212221211111111111111111111111111", "positions_angstrom": [[2.528, 2.356, 7.633], [2.601, 8.702, 10.38], [7.138, 2.579, 10.007], [9.384, 2.866, 5.36], [2.911, 2.484, 12.018], [9.424, 10.072, 13.184], [8.804, 10.154, 10.553], [5.701, 1.542, 8.018], [4.678, 1.618, 10.343], [1.516, 7.699, 9.769], [9.777, 0.232, 5.63], [1.432, 6.285, 10.553], [1.121, 2.605, 8.407], [8.254, 10.359, 12.048], [4.651, 5.591, 5.09], [5.046, 5.304, 8.245], [5.757, 1.38, 6.405], [9.108, 8.979, 9.495], [10.267, 6.33, 7.446], [7.718, 1.361, 12.219], [6.161, 8.542, 7.748], [0.676, 4.146, 8.25], [4.165, 7.869, 12.297], [8.3, 8.687, 6.078], [2.06, 7.514, 8.231], [2.782, 2.344, 6.014], [3.834, -0.083, 11.819], [6.246, 7.569, 5.305], [6.214, 5.723, 7.213], [7.193, 9.247, 12.541], [10.49, 8.24, 9.894], [0.146, 5.418, 11.095], [2.756, 3.814, 5.326], [6.211, 10.37, 5.931], [7.806, 3.999, 12.405], [10.495, 1.789, 7.566], [9.468, 9.701, 8.084], [2.093, 6.323, 5.921], [4.251, 1.66, 5.792], [5.336, 8.961, 10.169], [1.27, 2.08, 9.911], [7.801, 7.959, 9.557], [6.706, 8.83, 6.251], [8.045, 3.649, 5.947], [4.019, 8.961, 11.108], [1.193, 6.243, 14.695], [3.29, 5.213, 5.909], [9.522, 7.739, 14.492], [0.459, 1.588, 12.354], [5.287, 6.557, 9.312], [4.319, 1.617, 11.988], [5.246, 3.97, 9.111], [5.697, 2.404, 16.327], [10.109, 6.1, 12.487], [1.117, 7.121, 6.96], [7.186, 2.8, 11.605], [1.428, 1.684, 5.366], [7.371, 4.934, 5.118], [9.78, 4.975, 8.212], [1.403, 2.54, 11.462], [6.162, 5.963, 5.607], [6.855, 2.518, 5.97], [9.676, 9.382, 6.514], [8.59, 4.231, 7.386], [10.389, 1.69, 5.934], [6.18, 7.956, 9.228], [3.717, 4.89, 7.439], [0.492, 8.458, 6.268], [10.163, 6.311, 14.103], [9.563, 5.275, 9.836], [5.647, 2.419, 9.354], [9.386, 4.448, 16.315], [3.983, 8.733, 23.72], [5.818, 6.293, 16.143], [2.812, 2.07, 15.867], [7.519, -0.065, 20.152], [2.234, 2.333, 23.289], [2.234, 7.582, 23.287], [1.138, 2.262, 16.868], [7.485, 6.292, 23.656], [5.892, 2.842, 19.486], [3.983, 4.918, 22.189], [5.734, 7.581, 23.288], [0.463, 5.206, 20.052], [5.947, 4.752, 14.78], [5.58, 2.844, 12.199], [7.467, 5.057, 19.997], [0.487, 10.168, 22.188], [8.711, 9.69, 17.783], [0.792, 4.022, 11.554], [0.481, 3.483, 23.713], [5.732, 9.048, 21.9], [2.274, 0.908, 19.59], [5.786, 0.901, 19.553], [5.752, 6.107, 19.413], [8.542, 1.011, 16.467], [7.392, 3.461, 18.421], [7.23, 7.799, 16.412], [0.484, 6.294, 23.656], [3.985, 1.043, 23.662], [2.234, 3.797, 21.898], [3.849, 9.072, 18.015], [7.758, 8.615, 14.363], [9.236, 9.052, 21.896], [2.236, 1.07, 21.708], [9.237, 6.323, 21.701], [9.234, 2.331, 23.282], [0.485, 8.735, 23.713], [9.18, 0.949, 19.547], [7.481, 3.482, 23.709], [5.73, 1.069, 21.702], [7.485, 1.042, 23.652], [9.299, 6.156, 19.482], [2.209, 6.117, 19.403], [5.734, 6.32, 21.704], [2.038, 10.204, 17.948], [5.732, 2.332, 23.283], [9.233, 3.8, 21.894], [9.239, 1.072, 21.7], [0.483, 4.917, 22.187], [2.236, 6.319, 21.704], [7.484, 10.165, 22.187], [0.476, 0.063, 20.07], [3.984, 3.484, 23.715], [5.852, 9.608, 18.3], [7.483, 4.917, 22.187], [3.984, 10.166, 22.193], [2.328, 5.601, 17.441], [10.636, 7.448, 18.7], [7.489, 7.455, 19.202], [1.756, 2.548, 18.702], [3.998, -0.22, 20.094], [2.237, 9.046, 21.896], [9.235, 7.584, 23.284], [8.95, 5.224, 17.682], [3.984, 6.292, 23.659], [0.484, 1.042, 23.659], [5.731, 3.798, 21.893], [3.988, 5.294, 19.968], [7.484, 8.733, 23.712], [4.951, 7.237, 17.776], [0.4, 3.967, 16.384], [7.432, 1.379, 18.096], [7.555, -0.161, 15.28], [9.211, 5.248, 14.922], [9.018, 2.874, 19.412], [4.602, 1.229, 13.655], [10.191, 1.053, 17.668], [4.102, 1.202, 18.274], [2.881, 7.914, 19.288], [0.476, 8.941, 17.219], [3.95, 6.323, 15.095], [2.49, 8.157, 16.461], [4.99, 6.015, 13.063], [3.74, 9.777, 14.101], [4.285, 1.461, 16.548], [6.548, 2.811, 14.36], [6.244, 7.254, 14.203], [2.407, 6.469, 15.95], [6.208, 5.076, 17.701], [10.261, 1.343, 15.2], [8.339, 3.16, 16.353], [0.298, 0.55, 13.724], [7.296, 8.687, 17.964], [1.633, 10.064, 14.166], [4.322, 10.221, 16.169]]}, "run_times": ["melt and quench of 2 cells with the learned potential PET-MAD, 64 runs (166 atoms): 2,166 to 7,622 s each on 4 vCPUs (AMD EPYC, Intel Xeon).", "r²SCAN relaxation, 128 runs (166 atoms): 136 to 1,329 s each on 16 vCPUs (AMD EPYC, Intel Xeon).", "HSE06 single point, 4 runs (166 atoms): 404 to 640 s each on 16 vCPUs (AMD EPYC, Intel Xeon)."]}